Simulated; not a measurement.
{"formula": "Li2SnTeO6", "space_group": "Pnn2", "property": "Bader charges", "method": {"name": "r²SCAN, with Bader's analysis of the density", "program": "our DFT code", "known_error": "In our tests on over 100 crystals, our DFT code's and VASP's mean charges of an element differed by 0.01 e in the median, and by about 0.3 e at most, in perchlorates, where our DFT code's match a calculation with all the electrons."}, "notes": ["A Bader charge is not an oxidation state: in a salt it's usually smaller, and in an alloy it also counts how the atoms share the space.", "Our own script averages the atoms' charges, and gives any maximum of the density on a bond between two like atoms of a non-metal or metalloid to those atoms.", "The values leave out spin–orbit coupling.", "The remaining notes are on the crystal's structure and ground state.", "The gap in r²SCAN is typically 20 to 30% too narrow, by our tests."], "caution": "The crystal's structure or ground state is in some doubt; see the notes after the results.", "values": {"mean_charges_e": {"Li": 0.91, "Sn": 2.59, "Te": 3.44, "O": -1.31}, "mean_basin_volumes_Å3": {"Li": 3.1, "Sn": 10.0, "Te": 8.5, "O": 14.1}}, "structure": {"cell": {"a": 4.915, "b": 5.208, "c": 8.541}, "sites": [["Li", "2a", 0, 0, 0], ["Li", "2b", 0, 0.5, 0.3814], ["Sn", "2a", 0, 0, 0.5929], ["Te", "2b", 0, 0.5, 0.7837], ["O", "4c", 0.208, 0.1886, 0.7765], ["O", "4c", 0.2069, 0.6615, 0.6152], ["O", "4c", 0.266, 0.1601, 0.4362]], "relaxed_in": "r²SCAN", "starting_structure": "a measured one from the Crystallography Open Database"}, "ground_state": {"method": "r²SCAN", "program": "our DFT code", "energy_above_hull_meV_per_atom": 0, "magnetic_order": "none"}, "notes_on_the_results": {"notes": ["The remaining notes are on the crystal's structure and ground state.", "The crystal's relaxation moved far from the starting structure."]}, "run_times": {"this_property": ["Our DFT code, r²SCAN single point with Bader charges (20 atoms, 180 k-points): 28 s on 4 vCPUs (AMD EPYC)."]}}